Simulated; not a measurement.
{"material": "Mo(110) on Ta₃N₅(110) (pseudobrookite structure)", "family": "metal films on covalent crystals", "design": {"metal": "Mo(110)", "substrate": "Ta3N5(110)"}, "interface": "Mo(110) on Ta₃N₅(110) (pseudobrookite structure)", "metal_structure": "bcc", "model": "A clean film on a clean face, at 0 K. It is strained to a common cell with at least six of its atoms to a layer, and never to a smaller one or a multiple of that, even where the two lattices match, so it usually meets the face at many different sites. The work of adhesion is the work to part them, or twice the metal's surface energy if that is less. The contact angle follows from it by the Young–Dupré equation.", "method": "r²SCAN+rVV10 with PAW at 450 eV, in the DFT code. The learned potential PET-MAD searched for the face's reconstruction and the film's placing, and DFT relaxed the lowest that it found, with the ceramic's lower half held and the film's outer layers rigid. There is no dipole correction. Each material's crystal and surface energy, and an insulator's band edges, were calculated once beforehand, and aren't among this design's timed runs.", "check_against_measurements": {"summary": "This method failed its check. The work of adhesion was compared with published wetting, mostly read at second hand. Nearly all is of liquid drops, whose works were divided by 0.78, the median ratio of the liquids' measured tensions to the calculated surface energies. On 27 pairs, changes were 0.65 J/m² off, where 0.45 was allowed and predicting none gives 0.61, and the values were 0.7 J/m² too high on average, perhaps because the measured faces were oxidised. Changes of metal on one crystal were 0.44 off, against 0.70, and changes of crystal 0.92, against 0.36. The angle was not scored, and the height and the barrier are unchecked. Only six of the listed crystals were compared, and no film of Sb, Bi or a compound.", "properties": {}}, "warnings": ["A barrier below about 1 eV may be no barrier at all, since r²SCAN's Fermi level stops near its own conduction edge, which lies up to 0.8 eV below HSE06's."], "work_of_adhesion_J_per_m2": 2.79, "work_to_part_J_per_m2": 2.79, "work_to_part_before_sides_relax_J_per_m2": 3.68, "work_to_part_by_PET_MAD_J_per_m2": 2.33, "contact_angle_degrees": 100, "metal_surface_energy_J_per_m2": 3.37, "ceramic_surface_energy_mean_of_both_faces_J_per_m2": 1.48, "first_layer_above_highest_ceramic_atom_angstrom": 1.48, "first_layer_to_nearest_ceramic_atom": {"Mo–N": {"least_angstrom": 2.0, "mean_angstrom": 2.32}, "Mo–Ta": {"least_angstrom": 2.7, "mean_angstrom": 2.94}}, "in_the_top_angstrom_of_a_cell_of_the_bare_face": "5 N and 3 Ta", "area_angstrom2": 56.2, "film_principal_strains": [0.0483, -0.0407], "angle_as_laid_between_film_shortest_in_plane_bond_and_face_shortest_repeat_degrees": 0.0, "k_mesh": [5, 3, 1], "electron_barrier_with_HSE06_edges_eV": 0.28, "ceramic_HSE06_gap_on_its_mesh_eV": 2.29, "barrier_range_over_the_middle_atoms_eV": 0.26, "barrier_definition": "The bulk's HSE06 conduction edge, lined up on the electrostatic potential at the slab's middle atoms, less the slab's r²SCAN+rVV10 Fermi level. The range is the span of those atoms' line-ups. That span is between single sites of a thin, relaxed slab, and isn't the mean's error. In 173 test designs the innermost atoms alone moved the mean by at most about 0.25 eV.", "bulk_HSE06_and_r2SCAN_edges_seconds_on_16_CPUs": 50, "crystals": ["Ta₃N₅ is indexed in Cmcm, with a = 3.869 Å, b = 10.242 Å, c = 10.269 Å, as DFT relaxed it. It started from the Crystallography Open Database's entry 1005006, which PET-MAD relaxed first."], "structure_relaxed_by_PET_MAD": {"cell_angstrom": [[0.0, 5.474, 0.0], [-10.269, 0.0, 0.0], [0.0, 0.0, 28.858]], "elements": ["N", "N", "N", "Ta", "Ta", "Ta", "N", "N", "N", "N", "Ta", "Ta", "Ta", "N", "N", "N", "N", "N", "N", "Ta", "Ta", "Ta", "N", "N", "N", "N", "Ta", "Ta", "Ta", "N", "N", "N", "N", "N", "N", "Ta", "Ta", "Ta", "N", "N", "N", "N", "Ta", "Ta", "Ta", "N", "N", "N", "Mo", "Mo", "Mo", "Mo", "Mo", "Mo", "Mo", "Mo", "Mo", "Mo", "Mo", "Mo", "Mo", "Mo", "Mo", "Mo", "Mo", "Mo", "Mo", "Mo", "Mo", "Mo", "Mo", "Mo", "Mo", "Mo", "Mo", "Mo", "Mo", "Mo", "Mo", "Mo"], "positions_angstrom": [[-0.776, 0.036, 5.5], [-4.36, 0.037, 5.501], [-7.702, 4.826, 5.829], [-2.567, 4.678, 6.057], [-5.754, 4.143, 6.212], [-9.651, 4.142, 6.213], [-1.256, 3.118, 6.431], [-3.881, 3.115, 6.414], [-9.062, 2.206, 6.679], [-6.342, 2.207, 6.684], [-4.527, 1.451, 7.017], [-0.609, 1.45, 7.02], [-7.702, 0.859, 7.236], [-2.568, 0.352, 7.558], [-9.551, 5.156, 7.774], [-5.855, 5.155, 7.775], [-0.764, 1.585, 9.109], [-4.371, 1.586, 9.109], [-7.702, 0.893, 9.326], [-2.568, 0.529, 9.588], [-5.751, 5.379, 9.769], [-9.652, 5.379, 9.769], [-1.223, 4.551, 10.082], [-3.912, 4.551, 10.082], [-9.035, 3.663, 10.422], [-6.351, 3.644, 10.438], [-4.5, 2.807, 10.656], [-0.626, 2.798, 10.656], [-7.708, 2.176, 10.891], [-2.548, 1.839, 11.149], [-9.522, 1.192, 11.371], [-5.917, 1.14, 11.401], [-0.744, 2.948, 12.737], [-4.354, 2.964, 12.72], [-7.687, 2.226, 13.08], [-2.534, 1.932, 13.245], [-5.7, 1.375, 13.416], [-9.606, 1.472, 13.383], [-1.156, 0.727, 14.27], [-3.864, 0.456, 13.516], [-9.022, 5.042, 13.529], [-6.282, 5.184, 14.417], [-4.43, 4.191, 14.219], [-0.535, 4.309, 14.208], [-7.764, 3.834, 14.361], [-2.58, 3.346, 14.777], [-9.67, 2.834, 15.192], [-5.575, 2.613, 15.073], [-1.298, 6.132, 16.552], [-1.305, 8.893, 16.614], [-3.858, 8.287, 16.565], [-6.488, 7.572, 16.757], [-9.008, 6.956, 16.646], [-3.769, 5.568, 16.86], [-6.424, 10.465, 16.66], [-8.971, 9.674, 16.772], [-0.021, 5.193, 18.866], [0.008, 7.883, 18.877], [-2.533, 7.27, 18.875], [-5.114, 6.57, 18.898], [-7.689, 5.863, 18.95], [-2.566, 9.965, 18.878], [-5.138, 9.28, 18.872], [-7.702, 8.624, 18.909], [-1.281, 6.214, 21.136], [-1.281, 8.951, 21.136], [-3.848, 8.267, 21.136], [-6.415, 7.583, 21.136], [-8.983, 6.899, 21.136], [-3.848, 5.53, 21.136], [-6.415, 10.32, 21.136], [-8.983, 9.636, 21.136], [0.003, 5.188, 23.358], [0.003, 7.925, 23.358], [-2.564, 7.241, 23.358], [-5.132, 6.556, 23.358], [-7.699, 5.872, 23.358], [-2.564, 9.978, 23.358], [-5.132, 9.294, 23.358], [-7.699, 8.609, 23.358]]}, "structure_relaxed_by_DFT": {"cell_angstrom": [[0.0, 5.474, 0.0], [-10.269, 0.0, 0.0], [0.0, 0.0, 28.858]], "elements": ["N", "N", "N", "Ta", "Ta", "Ta", "N", "N", "N", "N", "Ta", "Ta", "Ta", "N", "N", "N", "N", "N", "N", "Ta", "Ta", "Ta", "N", "N", "N", "N", "Ta", "Ta", "Ta", "N", "N", "N", "N", "N", "N", "Ta", "Ta", "Ta", "N", "N", "N", "N", "Ta", "Ta", "Ta", "N", "N", "N", "Mo", "Mo", "Mo", "Mo", "Mo", "Mo", "Mo", "Mo", "Mo", "Mo", "Mo", "Mo", "Mo", "Mo", "Mo", "Mo", "Mo", "Mo", "Mo", "Mo", "Mo", "Mo", "Mo", "Mo", "Mo", "Mo", "Mo", "Mo", "Mo", "Mo", "Mo", "Mo"], "positions_angstrom": [[-0.776, 0.036, 5.5], [-4.36, 0.037, 5.501], [-7.702, 4.826, 5.829], [-2.567, 4.678, 6.057], [-5.754, 4.143, 6.212], [-9.651, 4.142, 6.213], [-1.256, 3.118, 6.431], [-3.881, 3.115, 6.414], [-9.062, 2.206, 6.679], [-6.342, 2.207, 6.684], [-4.527, 1.451, 7.017], [-0.609, 1.45, 7.02], [-7.702, 0.859, 7.236], [-2.568, 0.352, 7.558], [-9.551, 5.156, 7.774], [-5.855, 5.155, 7.775], [-0.764, 1.585, 9.109], [-4.371, 1.586, 9.109], [-7.702, 0.893, 9.326], [-2.568, 0.529, 9.588], [-5.751, 5.379, 9.769], [-9.652, 5.379, 9.769], [-1.223, 4.551, 10.082], [-3.912, 4.551, 10.082], [-9.037, 3.648, 10.398], [-6.357, 3.637, 10.403], [-4.514, 2.813, 10.673], [-0.623, 2.812, 10.676], [-7.708, 2.193, 10.915], [-2.553, 1.826, 11.14], [-9.53, 1.163, 11.367], [-5.896, 1.131, 11.382], [-0.744, 2.981, 12.717], [-4.374, 2.971, 12.693], [-7.696, 2.266, 13.002], [-2.547, 1.979, 13.248], [-5.75, 1.36, 13.414], [-9.622, 1.461, 13.387], [-1.19, 0.748, 14.231], [-3.875, 0.545, 13.747], [-9.015, 5.108, 13.746], [-6.339, 5.156, 14.308], [-4.472, 4.229, 14.191], [-0.545, 4.331, 14.186], [-7.719, 3.68, 14.461], [-2.592, 3.367, 14.745], [-9.686, 2.855, 15.172], [-5.682, 2.649, 14.989], [-1.35, 6.198, 16.56], [-1.372, 8.945, 16.61], [-3.882, 8.358, 16.562], [-6.513, 7.61, 16.73], [-9.009, 7.021, 16.619], [-3.84, 5.657, 16.78], [-6.449, 10.548, 16.632], [-9.027, 9.777, 16.761], [-0.064, 5.258, 18.843], [-0.036, 7.955, 18.855], [-2.588, 7.333, 18.882], [-5.15, 6.653, 18.88], [-7.73, 5.925, 18.944], [-2.618, 10.044, 18.834], [-5.184, 9.357, 18.851], [-7.749, 8.69, 18.873], [-1.321, 6.284, 21.105], [-1.321, 9.021, 21.105], [-3.889, 8.337, 21.105], [-6.456, 7.652, 21.105], [-9.023, 6.968, 21.105], [-3.889, 5.6, 21.105], [-6.456, 10.39, 21.105], [-9.023, 9.705, 21.105], [-0.038, 5.258, 23.328], [-0.038, 7.995, 23.328], [-2.605, 7.31, 23.328], [-5.172, 6.626, 23.328], [-7.74, 5.942, 23.328], [-2.605, 10.047, 23.328], [-5.172, 9.363, 23.328], [-7.74, 8.679, 23.328]]}, "run_times": ["search of a film's placings with PET-MAD (80 atoms): 60 s on 16 vCPUs (AMD EPYC).", "r²SCAN+rVV10 relaxation of a slab, 5 runs (32 to 80 atoms): 25 to 415 s each on 16 vCPUs (AMD EPYC, Intel Xeon).", "r²SCAN+rVV10 levels of a slab (80 atoms): 62 s on 16 vCPUs (AMD EPYC)."]}